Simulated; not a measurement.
{"formula": "PtP2S6", "space_group": "R3", "property": "band gap under pressure", "method": {"name": "r²SCAN+rVV10, from cells of slightly less and more volume with the shape and atoms relaxed, at 0 K", "program": "dft", "known_error": "In our tests of r²SCAN on nine mostly stiff crystals without moments, the gap's dE/d ln V was on average 1.0 eV from the measured one and its dE/dP 7 meV per GPa, though a soft crystal's error per GPa can be many times that."}, "notes": ["Its molecules, chains or layers are only weakly bound to one another, so the modulus, and any slope per GPa, is rough.", "The slopes leave out spin–orbit coupling, which can change them.", "The remaining notes are on the crystal's structure and ground state.", "The gap in r²SCAN+rVV10 is typically 20 to 30% too narrow, by our tests."], "caution": "Some of these results are doubtful; see the notes after them.", "values": {"gap_slope_with_pressure_meV_per_GPa": null, "gap_slope_with_log_volume_eV": null, "least_direct_gap_slope_with_log_volume_eV": 0.67, "hydrostatic_bulk_modulus_GPa": 24.6}, "structure": {"cell": {"a": 5.783, "c": 19.285}, "sites": [["Pt", "3a", 0, 0, 0], ["P", "3a", 0, 0, 0.2767], ["P", "3a", 0, 0, 0.3889], ["S", "9b", 0, 0.3185, 0.0812], ["S", "9b", -0.0016, 0.6808, 0.9187]], "relaxed_in": "r²SCAN+rVV10", "starting_structure": "a guess, made by putting other elements into another crystal's structure, and relaxing or resizing it with learned potentials"}, "ground_state": {"method": "r²SCAN+rVV10", "program": "dft", "energy_above_hull_meV_per_atom": 8, "band_gap_eV": 1.44, "band_gap_with_spin_orbit_eV": 1.42, "magnetic_order": "none"}, "notes_on_the_results": {"notes": ["With 2% less and more volume (steps of 0.02 in ln V), and the shape and atoms relaxed, the pressure changes by +0.54 and −0.44 GPa, which is a bulk modulus of 24.6 GPa. Each 1% of volume changes a by 0.13% and c by 0.73%.", "The r²SCAN+rVV10 gap changes by −10 meV when squeezed and by −5 meV when stretched. Those make no single slope. The squeezed side alone gives a dE/d ln V of 0.49 eV and the stretched side −0.24, and neither counts as a result.", "The least direct gap changes by −14 meV when squeezed and by +13 meV when stretched, so its dE/d ln V is 0.67 eV and its dE/dP is −27.3 meV per GPa.", "A slope of under 1 eV in the volume is within the method's error, so even its sign is unsure.", "The remaining notes are on the crystal's structure and ground state.", "An estimate puts this formula's other structure higher. It rests on a stored DFT result in the DFT code's r²SCAN, shifted by a fit to the scale of the DFT code's r²SCAN+rVV10. Only the shift depends on a structure that a learned potential relaxed."]}, "run_times": {"this_property": ["r²SCAN+rVV10 relaxation in a fixed cell, 5 runs (9 atoms, 245 k-points): from 7 s (1 step) to 17 s (5 steps) on 16 vCPUs (AMD EPYC), summing to 53 s.", "r²SCAN+rVV10 single point with band energies, 3 runs (9 atoms, 4×4×4 k-mesh, bands at 39 k-points): 9 to 11 s each on 4 vCPUs (AMD EPYC), summing to 30 s.", "Together these used 16 vCPU-minutes."]}}